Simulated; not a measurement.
{"formula": "Cr2NbV3(PO4)6", "space_group": "P1", "property": "relaxed structure and formation energy", "method": {"name": "r²SCAN+U (U = 1 eV on Cr and 1 eV on V)", "program": "dft", "known_error": "On oxides and halides with a U in our tests, it missed measured formation enthalpies by 0.03 eV per atom and volumes by 1% on average. Its competing phases and elements may have used any of our builds. Put on one zero, their energies agreed within 0.13 meV per atom in nine of ten, but about one magnetic run in fifty ended in another state."}, "notes": ["A learned potential took the relaxation's first steps, and DFT finished it. No distortion of lower symmetry was looked for, except any that an order of spins or orbitals brings, so the crystal may be unstable against one.", "The hull is built from a list of measured and predicted phases of these elements, in the same method. Most of those were relaxed by a learned potential and then loosely by DFT, which in a few left the potential's cell as it was.", "The energies of the metals with a U, and of O₂, F₂ and Cl₂, each have a shift that is fitted to measured formation enthalpies.", "A label such as Cr1 counts that element's sites, in the structure's order.", "In our tests on oxides, the gap in r²SCAN with a U missed measured ones by 0.5 eV on average, and was about as often too wide as too narrow.", "r²SCAN+U can choose the wrong magnetic order, or give one to a crystal that really has none.", "With a U, an order of the d orbitals can distort a crystal far more than it really does."], "caution": "Some of these results are doubtful; see the notes after them.", "values": {"formation_energy_eV_per_atom": -2.515, "energy_above_hull_meV_per_atom": 43, "band_gap_eV": 0.97, "gap_is_direct": true, "least_direct_gap_eV": 0.97, "density_g_per_cm3": 3.4, "volume_Å3_per_atom": 12.48, "magnetic_order": "ferrimagnetic", "kind_of_order_is_decided_in_this_method": false, "net_moment_μB_per_formula_unit": 2.0, "dimensions_of_bonding": 3, "is_polar": true, "nearest_neighbours_Å": {"P–O": 1.49, "Nb–O": 1.91, "V–O": 1.93, "Cr–O": 2.09}, "neighbours": {"Cr1": "6 O at 2.09 to 2.58 Å", "Cr2": "6 O (4 at 2.12 to 2.13 and 2 at 2.40 to 2.41 Å)", "Nb": "6 O at 1.91 to 2.10 Å [NbO₆ octahedron, angles 75 to 98°]", "V1, V2 and V3": "6 O at 1.93 to 2.13 Å [VO₆ octahedron, uneven bonds, angles 76 to 99°]", "P1, P2, P3, P4, P5 and P6": "4 O at 1.49 to 1.60 Å", "O1, O2, O7, O17, O18, O22 and O23": "1 P at 1.52 to 1.55 Å, 1 V at 1.97 to 2.13 Å and 1 Cr at 2.09 to 2.34 Å", "O3 and O24": "1 P at 1.59 to 1.60 Å, 1 Nb at 2.05 to 2.10 Å and 1 Cr at 2.16 to 2.17 Å", "O4, O9, O11, O12, O14, O15, O16, O20 and O21": "1 P at 1.49 to 1.52 Å and 1 V at 1.93 to 2.00 Å (P–O–V 148 to 157°)", "O5 and O19": "1 P at 1.53 Å, 1 V at 1.95 to 1.97 Å (P–O–V 134 to 138°) and 1 Cr at 2.40 to 2.41 Å", "O6, O10 and O13": "1 P at 1.57 to 1.58 Å and 1 Nb at 1.91 to 1.92 Å (P–O–Nb 156 to 160°)", "O8": "1 P at 1.57 Å, 1 Nb at 1.95 Å (P–O–Nb 143°) and 1 Cr at 2.58 Å"}, "shortest_distances_of_other_pairs_Å": {"Cr–V": 2.95, "Cr–Nb": 3.09}, "lowest_mixture_of_other_formulas": [{"formula": "VPO4", "space_group": "Cmcm", "share_of_atoms": 0.5, "formation_energy_eV_per_atom": -2.574, "structure_is_from": "the Materials Project"}, {"formula": "CrPO4", "space_group": "Imma", "share_of_atoms": 0.333, "formation_energy_eV_per_atom": -2.47, "structure_is_from": "the Materials Project"}, {"formula": "NbO(PO4)", "space_group": "P2_1/c", "share_of_atoms": 0.156, "formation_energy_eV_per_atom": -2.8, "structure_is_from": "the Materials Project"}, {"formula": "NbP", "space_group": "I4_1md", "share_of_atoms": 0.011, "formation_energy_eV_per_atom": -1.107, "structure_is_from": "the Materials Project"}], "energy_above_that_mixture_meV_per_atom": 43}, "structure": {"cell": {"a": 8.475, "b": 8.477, "c": 8.625, "alpha": 91.89, "beta": 117.88, "gamma": 119.31}, "sites": [["Cr", "1a", 0, 0, 0], ["Cr", "1a", 0.0117, 0.5063, 0.5114], ["Nb", "1a", 0.3009, 0.8607, 0.1553], ["V", "1a", 0.2927, 0.3594, 0.6501], ["V", "1a", 0.7274, 0.1488, 0.871], ["V", "1a", 0.7336, 0.6496, 0.3702], ["P", "1a", 0.2219, 0.964, 0.7596], ["P", "1a", 0.2283, 0.4483, 0.9746], ["P", "1a", 0.5038, 0.7491, 0.5513], ["P", "1a", 0.5309, 0.2648, 0.4825], ["P", "1a", 0.7964, 0.5485, 0.0442], ["P", "1a", 0.8139, 0.0488, 0.2625], ["O", "1a", 0.0413, 0.2532, 0.9497], ["O", "1a", 0.0522, 0.7669, 0.6012], ["O", "1a", 0.1822, 0.9443, 0.9233], ["O", "1a", 0.1927, 0.1178, 0.6994], ["O", "1a", 0.2002, 0.4452, 0.786], ["O", "1a", 0.205, 0.6138, 0.0215], ["O", "1a", 0.3159, 0.5901, 0.5594], ["O", "1a", 0.3664, 0.0971, 0.2892], ["O", "1a", 0.392, 0.3174, 0.501], ["O", "1a", 0.3924, 0.8116, 0.3872], ["O", "1a", 0.4397, 0.4929, 0.1327], ["O", "1a", 0.4456, 0.01, 0.8357], ["O", "1a", 0.5797, 0.9933, 0.189], ["O", "1a", 0.5905, 0.5138, 0.885], ["O", "1a", 0.6251, 0.688, 0.5131], ["O", "1a", 0.6388, 0.2021, 0.6346], ["O", "1a", 0.6697, 0.9145, 0.7368], ["O", "1a", 0.7068, 0.4227, 0.459], ["O", "1a", 0.8294, 0.571, 0.2362], ["O", "1a", 0.8347, 0.8951, 0.3305], ["O", "1a", 0.8394, 0.3999, 0.0146], ["O", "1a", 0.8449, 0.0601, 0.1002], ["O", "1a", 0.9701, 0.2442, 0.4197], ["O", "1a", 0.9872, 0.7545, 0.0717]], "relaxed_in": "r²SCAN+U (U = 1 eV on Cr and 1 eV on V)", "before_relaxation": {"source": "a calculated one from the Materials Project", "space_group": "R3", "cell": {"a": 8.65, "c": 21.214}, "sites": [["Cr", "3a", 0, 0, 0], ["Cr", "3a", 0, 0, 0.4972], ["Nb", "3a", 0, 0, 0.6435], ["V", "3a", 0, 0, 0.1434], ["V", "3a", 0, 0, 0.3559], ["V", "3a", 0, 0, 0.8569], ["P", "9b", 0.0004, 0.7032, 0.7529], ["P", "9b", 0.0484, 0.375, 0.9165], ["O", "9b", 0.0016, 0.1929, 0.19], ["O", "9b", 0.0171, 0.8353, 0.4215], ["O", "9b", 0.0204, 0.1827, 0.922], ["O", "9b", 0.1398, 0.6672, 0.3588], ["O", "9b", 0.1396, 0.6691, 0.4776], ["O", "9b", 0.1422, 0.4724, 0.9767], ["O", "9b", 0.1638, 0.4797, 0.2453], ["O", "9b", 0.1702, 0.6864, 0.745]]}}, "notes_on_the_results": {"notes": ["The crystal's relaxation began in space group R3 with 36 atoms in the primitive cell, and didn't keep that symmetry.", "Through its 6 O, Cr1 shares faces with 1 Nb and 1 V, and corners with 6 P. Through its 6 O, Cr2 shares faces with 2 V, and corners with 6 P. Through its 6 O, Nb shares a face with 1 Cr, and corners with 6 P. Through its 6 O, each V shares a face with 1 Cr, and corners with 6 P. Through its 4 O, each P shares corners with 2 Cr, 1 Nb and 3 V.", "The formation energy is relative to Cr's fitted energy, bcc Nb, V's fitted energy, black P (measured enthalpies usually start from red P or else from white P, which lies higher) and O₂'s fitted energy.", "No other structure of this formula was found to lie lower.", "The magnetic order is undecided, since the lowest states are too close to rank with confidence.", "Occupations of the d shells' natural orbitals, out of 1 for each spin, with U = 1 eV on Cr and 1 eV on V: Cr2, majority 0.99, 0.98 × 2, 0.97, 0.18 and minority 0.13, 0.08, 0.04, 0.03, 0.02; Cr1, majority 0.99, 0.98, 0.97, 0.96, 0.19 and minority 0.13, 0.07, 0.04, 0.03, 0.02; V1, majority 0.99 × 2, 0.24, 0.19, 0.14 and minority 0.20, 0.18, 0.10, 0.07, 0.06; V2, majority 0.99, 0.98, 0.23, 0.20, 0.14 and minority 0.20, 0.18, 0.10, 0.07 × 2. Other sites are left out.", "The electrons with a U may settle in several states, and this is the lowest that a search found in this cell. The orbitals with a U have less symmetry than the starting structure, and the atoms were free to follow.", "The band gap is direct, at Γ. Both edges of the gap belong to the minority spin. The valence bands are as high at the zone-boundary point k = (0.5, 0, −0.5), to within 0.01 eV. The conduction bands are as low at a point near k = (0.05, 0.38, −0.57), to within 0.01 eV. Here k is in the reciprocal axes of the conventional cell."]}, "run_times": {"relaxation_and_ground_state": ["The learned potential PET-OMat, first guess at the structure, which DFT may not use (36 atoms): 11 s on 4 vCPUs (AMD EPYC).", "r²SCAN+U single point, 5 runs (36 atoms, 3×3×3 k-mesh, spin-polarised): 53 s to 11 min each on 16 vCPUs (AMD EPYC), summing to 35 min.", "r²SCAN+U search for the lowest filling of the orbitals, 3 runs (36 atoms, spin-polarised, light settings): from 6.4 min (8 k-points) to 29 min (9 k-points) on 4 vCPUs (AMD EPYC), summing to 45 min.", "r²SCAN+U single point, 63 runs (spin-polarised): from 22 s (36 atoms, 3×3×3 k-mesh, light settings) to 13 min (72 atoms, 60 k-points) on 16 vCPUs (AMD EPYC), summing to 2.2 h.", "r²SCAN+U single point, with its SCF unconverged (36 atoms, 3×3×3 k-mesh, spin-polarised): 3.4 min on 16 vCPUs (AMD EPYC).", "r²SCAN+U relaxation, 4 runs (spin-polarised): from 2.3 min (36 atoms, 48 k-points, 7 steps) to 8.0 min (36 atoms, 50 k-points, 14 steps) on 16 vCPUs (AMD EPYC), summing to 19 min.", "r²SCAN+U single point with band energies, 2 runs (36 atoms, 120 k-points, spin-polarised): 2.2 min (bands at 46 k-points) and 4.5 min (bands at 231 k-points) on 16 vCPUs (AMD EPYC).", "Together these used 55 vCPU-hours."]}}